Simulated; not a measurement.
{"material": "amorphous SiO₂/largely crystalline HfO₂ with an oxide layer of 50% Al and 50% Hg", "family": "dipole layers between amorphous silica and largely crystalline hafnia", "design": {"dopant": "Hg", "codopant": "Al", "share": 50}, "added_cations_1e14_per_cm2": {"Al": 3.63, "Hg": 3.63}, "method": "Learned potentials made this structure. NEP89 quenched the two films, and PET-MAD relaxed them, and then, with every mass set to 25 u, melted the middle of the stack at 5000 K, held it at 3200 K for 4.5 ps, cooled it to 1400 K in 9 ps and then to 100 K, and relaxed it. r²SCAN at 500 eV (PAW, Γ point, dipole correction) then relaxed it for up to 12 steps, towards 0.12 eV/Å. Atoms tagged 0 stayed where the potentials put them, and those tagged 2 moved as one body. The undoped stacks' and crystalline oxides' values were calculated beforehand in the DFT code, with the same PAW files. A threshold shift is the vacuum step of a blank, which is the same stack with a layer of HfO₂, less this stack's.", "check_against_measurements": "This method missed its check: for six elements, differences between mean shifts were 0.32 V off, where 0.25 was allowed and predicting no change gives 0.44. That supports a large change's direction, and not its size. The other quantities are unchecked. Measured with Al alone, in other stacks: +40 mV for each 10¹⁴/cm² (Suarez-Segovia et al., IEEE Electron Device Letters), and +0.12 V for 0.56 nm of its oxide (Zheng et al., IEEE Transactions on Electron Devices, 2022). No measured shift was compared for Hg.", "limits": "There is no silicon channel, gate metal or fixed charge, and the layer was put at the interface by hand. The potentials have no explicit long-range electrostatics. PET-MAD's energies favour large dipoles more than r²SCAN's do, so it probably exaggerates differences between layers. The slab's free faces can set its gap. The melt's height is fixed by an assumed volume for each oxide, which the added thickness mostly repeats.", "note": "This is one small glass. Its step scatters from glass to glass by 0.6 to 1.2 V, depending on the layer, so only the mean of many is a prediction. A state's shares are as the DFT code divides it among the atoms, and another division would give other shares.", "zero_of_the_shifts": "The blank only adds HfO₂ to HfO₂, which should shift nothing, yet its vacuum step lies 0.26 ± 0.05 V from that of the stack with no layer, for an unknown cause. So the zero of these shifts is unsure by about that much, and those from the blank were mostly more negative than the measured ones.", "threshold_shift_of_all_cells_V": {"mean": -0.323, "standard_error": 0.075, "cells": 103, "mean_from_the_stack_with_no_layer": -0.052}, "r2SCAN": {"vacuum_step_hafnia_less_silica_eV": -2.28, "slab_gap_eV": 3.194, "highest_filled_state_shares": {"O": 0.95, "Si": 0.03, "Hf": 0.01, "Al": 0.01, "Hg": 0.0}, "lowest_empty_state_shares": {"O": 0.48, "Si": 0.02, "Hf": 0.06, "Al": 0.01, "Hg": 0.43}, "threshold_shift_V": 1.013, "largest_force_left_eV_per_angstrom": 1.165, "dopants": {"Al": {"effective_coordination_number": 3.63, "oxygen_bond_angstrom": 1.735, "share_of_its_oxygens_on_Si": 0.62, "share_of_its_oxygens_on_Hf": 0.31}, "Hg": {"effective_coordination_number": 1.92, "oxygen_bond_angstrom": 2.171, "share_of_its_oxygens_on_Si": 0.57, "share_of_its_oxygens_on_Hf": 0.57}}, "Si_O_Si_bridges": 41, "oxygens_on_one_Si": 14, "O_O_bonds": 1}, "structure_from_the_learned_potentials": {"cell_angstrom": [10.5, 10.5, 29.0], "elements": "O O Si O O O O O O Si Si O Si Si Si O O O Si O O O Si O O O Si Si O O Si O O O Si O Si O O Si O O O O O Si O Si O Si Si O O Si Si Si O O O O O Si O O O O Si Si O O O O Hf O O Hf Hf O O Hf O O O Hf O O O O O O O O O Hf O O O Hf Hf O O Hf O Hf O O Hf O Hf O Hf O O O Hf O Hf Hf O O O O O Hf Hf O Hf Hf Hf Hf O O O O O O Hf O O O O Hf O O O O O Al O Hg Hg Al Hg Al O Al O O Hg O O O", "tags": "011110111000001011111011111000010110111000100010011000110110111011010101211221211111222112112222112221111222212121111222221121121111112211222222111111111111111111", "positions_angstrom": [[4.499, 5.243, 8.162], [1.898, 2.579, 9.9], [5.611, 4.543, 12.233], [8.288, 6.984, 13.815], [2.441, 8.493, 11.86], [5.368, 9.921, 7.992], [7.099, 4.82, 12.825], [9.184, 0.417, 9.975], [0.606, 6.631, 11.886], [0.792, 3.009, 8.813], [7.914, 2.068, 6.538], [8.447, 5.785, 8.672], [2.76, 0.124, 5.798], [0.438, 2.083, 6.028], [7.925, 6.844, 9.76], [2.792, 8.955, 5.385], [4.215, 6.866, 15.137], [8.666, 8.263, 9.429], [0.179, 5.009, 16.355], [8.342, 6.359, 11.24], [10.362, 9.069, 11.338], [0.823, 3.657, 5.643], [3.648, 8.404, 10.828], [6.094, 0.682, 10.012], [7.651, 9.441, 11.42], [8.061, 2.131, 11.711], [1.677, 2.348, 11.52], [3.788, 9.513, 8.186], [1.086, 4.467, 8.094], [6.609, 2.054, 5.533], [2.963, 7.455, 6.216], [6.315, 6.93, 9.464], [4.731, 3.863, 5.908], [5.55, 2.938, 12.42], [4.99, 5.969, 9.589], [4.02, 1.155, 5.38], [3.66, 5.53, 14.425], [1.699, 3.764, 12.234], [5.111, 8.882, 11.345], [8.201, 5.135, 7.215], [9.337, 1.757, 5.785], [6.716, 5.608, 6.646], [0.153, 1.722, 11.76], [8.079, 3.522, 7.242], [2.84, 0.066, 7.417], [6.01, 0.874, 8.408], [5.416, 4.809, 10.634], [5.057, 2.26, 6.066], [9.622, 5.495, 6.444], [9.381, 1.83, 10.757], [6.764, 1.925, 12.732], [3.342, 8.028, 7.693], [1.396, 0.926, 5.338], [5.08, 5.308, 6.633], [0.88, 8.16, 12.239], [8.412, 5.768, 12.772], [7.493, 1.018, 7.729], [2.707, 1.254, 12.073], [7.444, 7.76, 17.706], [1.676, 6.366, 6.232], [3.817, 6.902, 10.212], [6.176, 10.073, 11.243], [9.834, 2.945, 9.635], [4.261, 6.503, 5.835], [3.331, 9.534, 9.711], [9.719, 4.774, 13.126], [0.707, 5.04, 6.582], [9.02, 9.4, 10.542], [0.707, 1.94, 7.61], [4.509, 5.37, 13.012], [5.08, 1.998, 7.679], [5.987, 0.506, 12.536], [9.131, 4.847, 22.123], [8.997, 10.319, 20.024], [7.399, 10.269, 18.0], [3.879, 2.26, 23.229], [7.379, 2.261, 23.231], [0.222, 10.426, 18.083], [5.628, 6.209, 23.604], [2.135, 9.496, 18.018], [2.154, 10.321, 19.988], [5.705, 7.614, 19.665], [0.743, 7.969, 18.483], [9.191, 9.121, 18.317], [0.375, 8.984, 21.847], [9.132, 3.405, 23.653], [3.879, 8.983, 21.844], [3.947, 9.647, 13.965], [9.394, 2.329, 19.314], [3.883, 6.261, 21.645], [7.282, 2.573, 17.937], [2.001, 1.538, 17.853], [7.373, 8.982, 21.846], [9.124, 10.096, 22.13], [7.377, 6.263, 21.645], [9.124, 0.961, 23.603], [2.11, 5.626, 20.008], [0.291, 6.365, 19.537], [5.627, 10.099, 22.133], [7.383, 3.733, 21.837], [2.128, 3.402, 23.646], [0.688, 1.388, 19.508], [5.585, 2.398, 19.857], [5.622, 3.816, 18.4], [9.034, 5.054, 19.954], [0.379, 6.263, 21.644], [5.632, 4.849, 22.122], [5.628, 0.964, 23.61], [0.376, 7.506, 23.233], [0.178, 5.033, 18.014], [3.877, 7.507, 23.233], [5.708, 10.355, 19.962], [9.123, 8.651, 23.658], [5.674, 5.105, 20.055], [8.817, 3.889, 18.165], [3.571, 8.008, 18.416], [7.352, 6.495, 19.501], [0.377, 2.26, 23.227], [2.127, 6.207, 23.6], [3.881, 3.731, 21.835], [2.127, 0.96, 23.6], [0.375, 1.012, 21.644], [9.057, 7.599, 19.695], [7.38, 1.16, 19.484], [7.374, 7.507, 23.234], [9.221, 4.259, 16.2], [2.853, 2.806, 16.308], [2.127, 10.094, 22.128], [5.55, 9.117, 18.298], [3.94, 6.348, 19.459], [5.381, 9.123, 16.177], [3.915, 4.182, 15.287], [2.22, 2.52, 20.1], [9.741, 9.006, 16.167], [3.885, 1.012, 21.646], [2.127, 8.65, 23.656], [3.769, 1.42, 19.424], [7.197, 1.824, 14.309], [7.374, 1.013, 21.647], [0.379, 3.732, 21.833], [5.624, 8.654, 23.662], [2.131, 4.846, 22.122], [9.128, 6.209, 23.602], [5.63, 3.407, 23.648], [3.992, 10.408, 18.025], [2.124, 5.789, 14.01], [2.726, 1.462, 14.946], [3.142, 0.563, 13.567], [2.203, 8.78, 16.066], [6.194, 0.281, 15.269], [7.729, 7.186, 15.736], [1.003, 5.23, 12.816], [9.901, 0.474, 15.302], [3.872, 8.543, 15.287], [7.223, 5.135, 18.002], [0.637, 8.118, 15.416], [1.242, 3.911, 15.916], [4.12, 5.096, 18.01], [9.711, 2.805, 14.229], [0.198, 6.488, 15.807], [4.375, 2.466, 17.622], [0.681, 8.626, 13.762]]}, "structure_after_r2SCAN": {"cell_angstrom": [10.5, 10.5, 29.0], "elements": "O O Si O O O O O O Si Si O Si Si Si O O O Si O O O Si O O O Si Si O O Si O O O Si O Si O O Si O O O O O Si O Si O Si Si O O Si Si Si O O O O O Si O O O O Si Si O O O O Hf O O Hf Hf O O Hf O O O Hf O O O O O O O O O Hf O O O Hf Hf O O Hf O Hf O O Hf O Hf O Hf O O O Hf O Hf Hf O O O O O Hf Hf O Hf Hf Hf Hf O O O O O O Hf O O O O Hf O O O O O Al O Hg Hg Al Hg Al O Al O O Hg O O O", "tags": "011110111000001011111011111000010110111000100010011000110110111011010101211221211111222112112222112221111222212121111222221121121111112211222222111111111111111111", "positions_angstrom": [[4.499, 5.243, 8.162], [1.88, 2.577, 9.924], [5.675, 4.708, 12.175], [8.183, 7.278, 13.759], [2.548, 8.602, 11.917], [5.368, 9.921, 7.992], [7.131, 4.985, 12.849], [9.138, 0.538, 9.935], [0.575, 6.917, 11.886], [0.792, 3.009, 8.813], [7.914, 2.068, 6.538], [8.447, 5.785, 8.672], [2.76, 0.124, 5.798], [0.438, 2.083, 6.028], [7.94, 6.934, 9.68], [2.792, 8.955, 5.385], [4.214, 7.262, 14.928], [8.71, 8.351, 9.389], [0.288, 5.465, 16.358], [8.307, 6.53, 11.208], [10.454, 9.303, 11.246], [0.823, 3.657, 5.643], [3.73, 8.478, 10.849], [6.105, 0.72, 10.017], [7.721, 9.516, 11.426], [8.047, 2.31, 11.662], [1.587, 2.522, 11.536], [3.788, 9.513, 8.186], [1.086, 4.467, 8.094], [6.609, 2.054, 5.533], [2.963, 7.455, 6.216], [6.334, 7.042, 9.355], [4.731, 3.863, 5.908], [5.548, 3.108, 12.413], [5.032, 6.053, 9.529], [4.02, 1.155, 5.38], [3.74, 5.89, 14.24], [1.509, 4.005, 12.097], [5.179, 8.963, 11.406], [8.201, 5.135, 7.215], [9.337, 1.757, 5.785], [6.716, 5.608, 6.646], [0.102, 1.821, 11.764], [8.079, 3.522, 7.242], [2.84, 0.066, 7.417], [6.01, 0.874, 8.408], [5.544, 4.921, 10.578], [5.057, 2.26, 6.066], [9.622, 5.495, 6.444], [9.356, 1.935, 10.724], [6.778, 2.096, 12.682], [3.342, 8.028, 7.693], [1.396, 0.926, 5.338], [5.08, 5.308, 6.633], [0.945, 8.431, 12.2], [8.371, 6.03, 12.754], [7.493, 1.018, 7.729], [2.636, 1.592, 12.311], [7.653, 8.244, 17.661], [1.676, 6.366, 6.232], [3.885, 6.979, 10.223], [6.244, 10.154, 11.265], [9.833, 3.031, 9.615], [4.261, 6.503, 5.835], [3.372, 9.579, 9.725], [9.712, 5.12, 13.168], [0.707, 5.04, 6.582], [9.056, 9.51, 10.486], [0.707, 1.94, 7.61], [4.579, 5.638, 12.866], [5.08, 1.998, 7.679], [6.093, 0.633, 12.538], [9.259, 5.428, 22.153], [9.312, 10.914, 19.989], [7.529, 10.742, 18.102], [4.007, 2.841, 23.258], [7.507, 2.842, 23.26], [0.456, 11.002, 17.945], [5.756, 6.79, 23.633], [2.272, 9.851, 18.014], [2.27, 10.891, 19.962], [5.846, 8.142, 19.628], [0.838, 8.497, 18.548], [9.346, 9.602, 18.252], [0.503, 9.564, 21.877], [9.26, 3.986, 23.682], [4.007, 9.564, 21.874], [4.022, 10.142, 14.076], [9.422, 2.896, 19.419], [4.011, 6.842, 21.675], [7.392, 3.074, 17.954], [1.899, 2.728, 18.334], [7.501, 9.562, 21.875], [9.252, 10.676, 22.16], [7.505, 6.844, 21.675], [9.252, 1.542, 23.632], [2.226, 6.135, 20.025], [0.396, 6.873, 19.586], [5.755, 10.68, 22.163], [7.512, 4.314, 21.866], [2.256, 3.983, 23.676], [0.564, 1.704, 19.576], [5.766, 2.912, 19.917], [5.741, 4.311, 18.445], [9.161, 5.615, 19.985], [0.507, 6.844, 21.673], [5.76, 5.43, 22.151], [5.756, 1.545, 23.639], [0.504, 8.087, 23.263], [0.228, 5.62, 18.013], [4.005, 8.088, 23.263], [5.763, 10.893, 19.959], [9.251, 9.232, 23.687], [5.796, 5.634, 20.067], [8.922, 4.424, 18.189], [3.692, 8.459, 18.454], [7.496, 7.031, 19.517], [0.505, 2.84, 23.257], [2.255, 6.788, 23.629], [4.009, 4.312, 21.865], [2.255, 1.541, 23.63], [0.503, 1.593, 21.674], [9.17, 8.17, 19.704], [7.524, 1.72, 19.506], [7.502, 8.088, 23.264], [9.358, 4.67, 16.227], [3.074, 3.445, 16.368], [2.255, 10.675, 22.158], [5.684, 9.604, 18.266], [4.068, 6.809, 19.486], [5.428, 9.412, 16.217], [4.129, 4.621, 15.196], [2.326, 3.068, 19.74], [9.884, 9.411, 16.191], [4.013, 1.593, 21.676], [2.255, 9.231, 23.686], [4.055, 1.782, 19.49], [7.201, 2.082, 14.274], [7.503, 1.594, 21.676], [0.507, 4.313, 21.863], [5.752, 9.235, 23.692], [2.259, 5.427, 22.151], [9.256, 6.79, 23.631], [5.758, 3.988, 23.678], [4.057, 10.898, 18.009], [2.182, 5.953, 13.899], [2.803, 1.898, 15.256], [3.111, 1.025, 13.813], [2.299, 9.145, 16.078], [6.256, 0.515, 15.192], [7.855, 7.574, 15.705], [0.977, 5.496, 12.743], [9.934, 0.826, 15.143], [3.934, 8.905, 15.254], [7.342, 5.64, 18.031], [0.738, 8.53, 15.368], [1.414, 4.405, 16.034], [4.216, 5.548, 18.021], [9.692, 3.168, 14.148], [0.308, 6.905, 15.726], [4.451, 2.913, 17.754], [0.746, 8.98, 13.713]]}, "run_times": ["melt and quench of 2 cells with the learned potential PET-MAD, 64 runs (162 atoms): 2,296 to 6,358 s each on 4 vCPUs (AMD EPYC, Intel Xeon).", "r²SCAN relaxation, 126 runs (162 atoms): 115 to 1,462 s each on 16 vCPUs (AMD EPYC, Intel Xeon).", "HSE06 single point, 4 runs (162 atoms): 617 to 666 s each on 16 vCPUs (AMD EPYC)."]}